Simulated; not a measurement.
{"material": "amorphous Ga₁O₁.₂₉N₀.₁₄ on 4H-SiC", "family": "amorphous insulators on GaN and silicon carbide", "design": {"channel": "4H-SiC", "host": "Ga", "guest": null, "share": 0.3, "nitrogen": 0.1}, "what": "one periodic stack of amorphous Ga₁O₁.₂₉N₀.₁₄ and 4H-SiC(0001), with two interfaces", "formula": "Ga48C120H24N8O72Si120", "method": "Quenched from the melt with the learned potential PET-MAD, and partly relaxed in r²SCAN with the channel's inner planes held. The barriers use this stack's line-up, HSE06 edges for the channel, and dielectric-dependent PBE0 edges for the vibrating glass. The channel is two mirrored halves, whose backs are capped with hydrogen and face each other across a gap.", "check_against_measurements": {"summary": "Barriers for holes were compared with 18 photoemission values from three groups, mostly of simple oxides on GaN. A change of insulator within one group's values was 0.63 eV off, against 1.03 eV for predicting no change, but among the metal oxides alone it was hardly better than predicting no change. Barriers for electrons failed the same check (1.6 eV off, no better than no change), and oxynitrides, the interface's own dipole and the other properties are unchecked.", "properties": {"barrier for holes": {"bar": "missed, with an error in a change of 0.63 eV, where 0.5 was allowed and predicting no change gives 1.03", "least_change_taken_as_resolved": "0.65 eV"}}, "failed": {"barrier for electrons": "an error in a change of 1.63 eV, against a bar of 0.50 and 1.60 for predicting no change"}}, "known_limit": "Against 12 measured cases on GaN and SiC, ten of this method's conduction edges were within about 0.8 eV, as often high as low. MgO's was about 3 eV too low, and that of an oxide of Al and Ti 1.5 eV too high. So a change in the barrier for electrons between insulators was no better than predicting none.", "caveats": ["By our own rule, a cell is partly crystallised if its cations' strongest Bragg peak is over half a perfect crystal's. Glassy ones have 0.15 to 0.4 of it, and some lie between.", "The hybrid's gaps of these glasses can miss those of real films by about 2 eV either way. Silica's is 9.9 eV against a measured 8.9 (Afanas'ev and Stesmans, 2000), and MgO's barriers on GaN are 2.3 eV for holes and 0.1 for electrons, against a measured 1.2 and 2.8 (Supardan and colleagues, 2019)."], "quench_ps": 14.7, "partly_crystallised": false, "strongest_bragg_peak_of_the_cations": 0.422, "barriers_ev": {"electrons": -1.132, "holes": 2.279}, "r2scan_gap_at_one_k_point_ev": 1.297, "largest_force_left_ev_angstrom": 0.112, "structure_from_learned_potential": {"lattice_angstrom": [[9.228, 5.328, 0.0], [-9.228, 5.328, 0.0], [0.0, 0.0, 45.139]], "sites_fractional": [["Si", 0.0006, 0.5041, 0.6088], ["Si", 0.1697, 0.8368, 0.6073], ["Si", 0.0008, 0.0061, 0.6067], ["Si", 0.1651, 0.3351, 0.6062], ["Si", 0.3333, 0.6708, 0.6069], ["Si", 0.3304, 0.1671, 0.6089], ["Si", 0.5005, 0.5023, 0.6074], ["Si", 0.6709, 0.8386, 0.6084], ["Si", 0.501, 0.0024, 0.6083], ["Si", 0.6666, 0.3415, 0.6095], ["Si", 0.8347, 0.6706, 0.608], ["Si", 0.8344, 0.1707, 0.6078], ["C", 0.1672, 0.6697, 0.5933], ["C", 0.3356, 0.0031, 0.5936], ["C", 0.1667, 0.1698, 0.5929], ["C", 0.333, 0.5029, 0.5935], ["C", 0.5024, 0.836, 0.5939], ["C", 0.4977, 0.3343, 0.594], ["C", 0.6678, 0.6702, 0.5939], ["C", 0.8341, 0.004, 0.593], ["C", 0.6671, 0.1715, 0.595], ["C", 0.8347, 0.5045, 0.5939], ["C", 0.0017, 0.8378, 0.5941], ["C", 0.9995, 0.3365, 0.5935], ["Si", 0.1665, 0.6671, 0.5516], ["Si", 0.3341, 0.0008, 0.5518], ["Si", 0.1667, 0.1671, 0.5513], ["Si", 0.3333, 0.5004, 0.5514], ["Si", 0.5006, 0.8338, 0.5518], ["Si", 0.4995, 0.3331, 0.5521], ["Si", 0.6669, 0.6672, 0.5518], ["Si", 0.8333, 0.0006, 0.5514], ["Si", 0.6665, 0.1677, 0.5523], ["Si", 0.8334, 0.5007, 0.5521], ["Si", 0.0002, 0.8339, 0.5518], ["Si", 0.9995, 0.3337, 0.5516], ["C", 0.1667, 0.5, 0.5375], ["C", 0.3333, 0.8333, 0.5375], ["C", 0.1667, 1.0, 0.5375], ["C", 0.3333, 0.3333, 0.5375], ["C", 0.5, 0.6667, 0.5375], ["C", 0.5, 0.1667, 0.5375], ["C", 0.6667, 0.5, 0.5375], ["C", 0.8333, 0.8333, 0.5375], ["C", 0.6667, 1.0, 0.5375], ["C", 0.8333, 0.3333, 0.5375], ["C", 0.0, 0.6667, 0.5375], ["C", 0.0, 0.1667, 0.5375], ["Si", 0.1667, 0.5, 0.4955], ["Si", 0.3333, 0.8333, 0.4955], ["Si", 0.1667, 1.0, 0.4955], ["Si", 0.3333, 0.3333, 0.4955], ["Si", 0.5, 0.6667, 0.4955], ["Si", 0.5, 0.1667, 0.4955], ["Si", 0.6667, 0.5, 0.4955], ["Si", 0.8333, 0.8333, 0.4955], ["Si", 0.6667, 1.0, 0.4955], ["Si", 0.8333, 0.3333, 0.4955], ["Si", 0.0, 0.6667, 0.4955], ["Si", 0.0, 0.1667, 0.4955], ["C", 0.1667, 0.6667, 0.4816], ["C", 0.3333, 0.0, 0.4816], ["C", 0.1667, 0.1667, 0.4816], ["C", 0.3333, 0.5, 0.4816], ["C", 0.5, 0.8333, 0.4816], ["C", 0.5, 0.3333, 0.4816], ["C", 0.6667, 0.6667, 0.4816], ["C", 0.8333, 0.0, 0.4816], ["C", 0.6667, 0.1667, 0.4816], ["C", 0.8333, 0.5, 0.4816], ["C", 0.0, 0.8333, 0.4816], ["C", 0.0, 0.3333, 0.4816], ["Si", 0.1667, 0.6667, 0.4398], ["Si", 0.3333, 0.0, 0.4398], ["Si", 0.1667, 0.1667, 0.4398], ["Si", 0.3333, 0.5, 0.4398], ["Si", 0.5, 0.8333, 0.4398], ["Si", 0.5, 0.3333, 0.4398], ["Si", 0.6667, 0.6667, 0.4398], ["Si", 0.8333, 0.0, 0.4398], ["Si", 0.6667, 0.1667, 0.4398], ["Si", 0.8333, 0.5, 0.4398], ["Si", 0.0, 0.8333, 0.4398], ["Si", 0.0, 0.3333, 0.4398], ["C", 1.0, 0.5, 0.4259], ["C", 0.1667, 0.8333, 0.4259], ["C", 0.0, 0.0, 0.4259], ["C", 0.1667, 0.3333, 0.4259], ["C", 0.3333, 0.6667, 0.4259], ["C", 0.3333, 0.1667, 0.4259], ["C", 0.5, 0.5, 0.4259], ["C", 0.6667, 0.8333, 0.4259], ["C", 0.5, 1.0, 0.4259], ["C", 0.6667, 0.3333, 0.4259], ["C", 0.8333, 0.6667, 0.4259], ["C", 0.8333, 0.1667, 0.4259], ["Si", 1.0, 0.5, 0.384], ["Si", 0.1667, 0.8333, 0.384], ["Si", 0.0, 0.0, 0.384], ["Si", 0.1667, 0.3333, 0.384], ["Si", 0.3333, 0.6667, 0.384], ["Si", 0.3333, 0.1667, 0.384], ["Si", 0.5, 0.5, 0.384], ["Si", 0.6667, 0.8333, 0.384], ["Si", 0.5, 1.0, 0.384], ["Si", 0.6667, 0.3333, 0.384], ["Si", 0.8333, 0.6667, 0.384], ["Si", 0.8333, 0.1667, 0.384], ["C", 0.1667, 0.6667, 0.37], ["C", 0.3333, 0.0, 0.37], ["C", 0.1667, 0.1667, 0.37], ["C", 0.3333, 0.5, 0.37], ["C", 0.5, 0.8333, 0.37], ["C", 0.5, 0.3333, 0.37], ["C", 0.6667, 0.6667, 0.37], ["C", 0.8333, 0.0, 0.37], ["C", 0.6667, 0.1667, 0.37], ["C", 0.8333, 0.5, 0.37], ["C", 0.0, 0.8333, 0.37], ["C", 0.0, 0.3333, 0.37], ["H", 0.1667, 0.6667, 0.3463], ["H", 0.3333, 0.0, 0.3463], ["H", 0.1667, 0.1667, 0.3463], ["H", 0.3333, 0.5, 0.3463], ["H", 0.5, 0.8333, 0.3463], ["H", 0.5, 0.3333, 0.3463], ["H", 0.6667, 0.6667, 0.3463], ["H", 0.8333, 0.0, 0.3463], ["H", 0.6667, 0.1667, 0.3463], ["H", 0.8333, 0.5, 0.3463], ["H", 0.0, 0.8333, 0.3463], ["H", 0.0, 0.3333, 0.3463], ["Si", 1.0, 0.5038, 0.9991], ["Si", 0.1651, 0.8322, 0.9982], ["Si", 0.0017, 0.0002, 0.9996], ["Si", 0.1663, 0.3337, 0.0008], ["Si", 0.3326, 0.6653, 0.0001], ["Si", 0.3307, 0.1655, 0.0013], ["Si", 0.4972, 0.4974, 0.0005], ["Si", 0.6669, 0.8347, 0.0016], ["Si", 0.4979, 0.0003, 0.0003], ["Si", 0.6633, 0.3337, 0.9999], ["Si", 0.8309, 0.6664, 0.9974], ["Si", 0.8333, 0.1688, 0.0005], ["C", 0.1669, 0.668, 0.0133], ["C", 0.3301, 0.9975, 0.0136], ["C", 0.1645, 0.1663, 0.0146], ["C", 0.3331, 0.5004, 0.0143], ["C", 0.4988, 0.833, 0.0141], ["C", 0.4986, 0.3327, 0.0146], ["C", 0.6657, 0.666, 0.0132], ["C", 0.835, 0.0013, 0.0141], ["C", 0.6652, 0.1682, 0.014], ["C", 0.8317, 0.5007, 0.0129], ["C", 0.9985, 0.8316, 0.0126], ["C", 0.9998, 0.3366, 0.0134], ["Si", 0.1666, 0.6671, 0.0554], ["Si", 0.3323, 0.999, 0.0556], ["Si", 0.1659, 0.1664, 0.056], ["Si", 0.3334, 0.5002, 0.056], ["Si", 0.4996, 0.8331, 0.0559], ["Si", 0.5, 0.3333, 0.0561], ["Si", 0.6669, 0.6665, 0.0555], ["Si", 0.834, 0.0003, 0.0558], ["Si", 0.6664, 0.1672, 0.0557], ["Si", 0.8332, 0.5003, 0.0552], ["Si", 0.9997, 0.8328, 0.055], ["Si", 0.9999, 0.3342, 0.0555], ["C", 0.1667, 0.5, 0.0696], ["C", 0.3333, 0.8333, 0.0696], ["C", 0.1667, 1.0, 0.0696], ["C", 0.3333, 0.3333, 0.0696], ["C", 0.5, 0.6667, 0.0696], ["C", 0.5, 0.1667, 0.0696], ["C", 0.6667, 0.5, 0.0696], ["C", 0.8333, 0.8333, 0.0696], ["C", 0.6667, 1.0, 0.0696], ["C", 0.8333, 0.3333, 0.0696], ["C", 0.0, 0.6667, 0.0696], ["C", 0.0, 0.1667, 0.0696], ["Si", 0.1667, 0.5, 0.1116], ["Si", 0.3333, 0.8333, 0.1116], ["Si", 0.1667, 1.0, 0.1116], ["Si", 0.3333, 0.3333, 0.1116], ["Si", 0.5, 0.6667, 0.1116], ["Si", 0.5, 0.1667, 0.1116], ["Si", 0.6667, 0.5, 0.1116], ["Si", 0.8333, 0.8333, 0.1116], ["Si", 0.6667, 1.0, 0.1116], ["Si", 0.8333, 0.3333, 0.1116], ["Si", 0.0, 0.6667, 0.1116], ["Si", 0.0, 0.1667, 0.1116], ["C", 0.1667, 0.6667, 0.1255], ["C", 0.3333, 0.0, 0.1255], ["C", 0.1667, 0.1667, 0.1255], ["C", 0.3333, 0.5, 0.1255], ["C", 0.5, 0.8333, 0.1255], ["C", 0.5, 0.3333, 0.1255], ["C", 0.6667, 0.6667, 0.1255], ["C", 0.8333, 0.0, 0.1255], ["C", 0.6667, 0.1667, 0.1255], ["C", 0.8333, 0.5, 0.1255], ["C", 0.0, 0.8333, 0.1255], ["C", 0.0, 0.3333, 0.1255], ["Si", 0.1667, 0.6667, 0.1674], ["Si", 0.3333, 0.0, 0.1674], ["Si", 0.1667, 0.1667, 0.1674], ["Si", 0.3333, 0.5, 0.1674], ["Si", 0.5, 0.8333, 0.1674], ["Si", 0.5, 0.3333, 0.1674], ["Si", 0.6667, 0.6667, 0.1674], ["Si", 0.8333, 0.0, 0.1674], ["Si", 0.6667, 0.1667, 0.1674], ["Si", 0.8333, 0.5, 0.1674], ["Si", 0.0, 0.8333, 0.1674], ["Si", 0.0, 0.3333, 0.1674], ["C", 1.0, 0.5, 0.1812], ["C", 0.1667, 0.8333, 0.1812], ["C", 0.0, 0.0, 0.1812], ["C", 0.1667, 0.3333, 0.1812], ["C", 0.3333, 0.6667, 0.1812], ["C", 0.3333, 0.1667, 0.1812], ["C", 0.5, 0.5, 0.1812], ["C", 0.6667, 0.8333, 0.1812], ["C", 0.5, 1.0, 0.1812], ["C", 0.6667, 0.3333, 0.1812], ["C", 0.8333, 0.6667, 0.1812], ["C", 0.8333, 0.1667, 0.1812], ["Si", 1.0, 0.5, 0.2231], ["Si", 0.1667, 0.8333, 0.2231], ["Si", 0.0, 0.0, 0.2231], ["Si", 0.1667, 0.3333, 0.2231], ["Si", 0.3333, 0.6667, 0.2231], ["Si", 0.3333, 0.1667, 0.2231], ["Si", 0.5, 0.5, 0.2231], ["Si", 0.6667, 0.8333, 0.2231], ["Si", 0.5, 1.0, 0.2231], ["Si", 0.6667, 0.3333, 0.2231], ["Si", 0.8333, 0.6667, 0.2231], ["Si", 0.8333, 0.1667, 0.2231], ["C", 0.1667, 0.6667, 0.2371], ["C", 0.3333, 0.0, 0.2371], ["C", 0.1667, 0.1667, 0.2371], ["C", 0.3333, 0.5, 0.2371], ["C", 0.5, 0.8333, 0.2371], ["C", 0.5, 0.3333, 0.2371], ["C", 0.6667, 0.6667, 0.2371], ["C", 0.8333, 0.0, 0.2371], ["C", 0.6667, 0.1667, 0.2371], ["C", 0.8333, 0.5, 0.2371], ["C", 0.0, 0.8333, 0.2371], ["C", 0.0, 0.3333, 0.2371], ["H", 0.1667, 0.6667, 0.2608], ["H", 0.3333, 0.0, 0.2608], ["H", 0.1667, 0.1667, 0.2608], ["H", 0.3333, 0.5, 0.2608], ["H", 0.5, 0.8333, 0.2608], ["H", 0.5, 0.3333, 0.2608], ["H", 0.6667, 0.6667, 0.2608], ["H", 0.8333, 0.0, 0.2608], ["H", 0.6667, 0.1667, 0.2608], ["H", 0.8333, 0.5, 0.2608], ["H", 0.0, 0.8333, 0.2608], ["H", 0.0, 0.3333, 0.2608], ["O", 0.6816, 0.1627, 0.6994], ["O", 0.5051, 0.8493, 0.69], ["O", 0.8377, 0.3643, 0.9142], ["Ga", 0.2123, 0.799, 0.8792], ["O", 0.5465, 0.4024, 0.8163], ["O", 0.2005, 0.5076, 0.7515], ["O", 0.1305, 0.1813, 0.6985], ["O", 0.3085, 0.1532, 0.6444], ["O", 0.6662, 0.173, 0.8612], ["Ga", 0.0092, 0.3609, 0.9005], ["N", 0.5158, 0.8216, 0.8543], ["O", 0.1727, 0.3357, 0.9648], ["Ga", 0.8577, 0.011, 0.8975], ["Ga", 0.8523, 0.2021, 0.7178], ["Ga", 0.0423, 0.8727, 0.9313], ["O", 0.6903, 0.858, 0.6448], ["O", 0.6918, 0.6685, 0.6914], ["N", 0.8252, 0.6641, 0.9585], ["Ga", 0.6763, 0.3068, 0.89], ["Ga", 0.5745, 0.5614, 0.8825], ["O", 0.0066, 0.507, 0.6441], ["Ga", 0.3581, 0.5129, 0.7699], ["O", 0.1634, 0.0563, 0.9121], ["O", 0.1732, 0.6901, 0.6966], ["O", 0.0435, 0.5124, 0.7982], ["O", 0.3031, 0.3364, 0.7508], ["O", 0.708, 0.5049, 0.901], ["Ga", 0.3303, 0.8291, 0.6698], ["Ga", 0.6695, 0.3156, 0.719], ["Ga", 0.832, 0.0332, 0.7733], ["O", 0.8193, 0.3221, 0.745], ["O", 0.019, 0.0042, 0.9629], ["O", 0.3367, 0.807, 0.9097], ["O", 0.1654, 0.3384, 0.6435], ["Ga", 0.0086, 0.5219, 0.6841], ["Ga", 0.6997, 0.719, 0.9388], ["N", 0.5247, 0.6486, 0.9146], ["Ga", 0.6642, 0.0168, 0.67], ["O", 0.305, 0.9721, 0.6926], ["O", 0.1771, 0.0091, 0.7431], ["Ga", 0.3121, 0.2136, 0.8883], ["O", 0.8842, 0.5561, 0.849], ["O", 0.6546, 0.3453, 0.9626], ["Ga", 0.7058, 0.7419, 0.7694], ["O", 0.6664, 0.361, 0.6447], ["Ga", 0.2274, 0.0249, 0.826], ["Ga", 0.7062, 0.5099, 0.6711], ["O", 0.322, 0.9672, 0.8559], ["Ga", 0.3326, 0.5024, 0.6593], ["O", 0.3223, 0.6521, 0.9634], ["Ga", 0.4987, 0.7984, 0.8974], ["O", 0.18, 0.8422, 0.6436], ["O", 0.346, 0.7482, 0.7959], ["Ga", 0.5101, 0.8126, 0.7283], ["Ga", 0.8481, 0.1863, 0.8426], ["O", 0.3348, 0.169, 0.7978], ["Ga", 0.7437, 0.542, 0.8214], ["O", 0.3582, 0.8397, 0.7453], ["Ga", 0.5085, 0.0009, 0.8468], ["Ga", 0.1822, 0.6751, 0.9376], ["N", 0.997, 0.3462, 0.8595], ["Ga", 0.8813, 0.3501, 0.7825], ["O", 0.072, 0.8647, 0.8142], ["O", 0.5245, 0.2283, 0.754], ["O", 0.329, 0.1684, 0.9655], ["Ga", 0.8742, 0.672, 0.8792], ["O", 0.8395, 0.1661, 0.6444], ["O", 0.233, 0.1709, 0.8498], ["Ga", 0.6999, 0.8312, 0.8403], ["Ga", 0.5293, 0.5427, 0.7129], ["O", 0.076, 0.7312, 0.7548], ["Ga", 0.9914, 0.8179, 0.7773], ["O", 0.7986, 0.6528, 0.7875], ["O", 0.834, 0.0131, 0.8569], ["O", 0.329, 0.6658, 0.6441], ["O", 0.8365, 0.0296, 0.6917], ["O", 0.5014, 0.9873, 0.6448], ["Ga", 0.1988, 0.8494, 0.7231], ["O", 0.409, 0.4104, 0.8689], ["O", 0.0027, 0.0146, 0.6438], ["Ga", 0.0092, 0.0153, 0.7235], ["O", 0.5039, 0.9998, 0.9644], ["Ga", 0.1727, 0.3528, 0.7214], ["N", 0.7228, 0.6768, 0.8545], ["O", 0.8266, 0.1627, 0.9647], ["O", 0.8313, 0.6792, 0.6446], ["O", 0.6691, 0.9753, 0.9096], ["O", 0.16, 0.822, 0.961], ["Ga", 0.5554, 0.2515, 0.7951], ["Ga", 0.3382, 0.5085, 0.9365], ["Ga", 0.1783, 0.6494, 0.7702], ["O", 0.5581, 0.3912, 0.7037], ["O", 0.5188, 0.0592, 0.8071], ["O", 0.4926, 0.5058, 0.6437], ["O", 0.7486, 0.3652, 0.8057], ["Ga", 0.1348, 0.1781, 0.9393], ["O", 0.3426, 0.4955, 0.6992], ["Ga", 0.0048, 0.1804, 0.6671], ["O", 0.9998, 0.523, 0.9625], ["Ga", 0.4732, 0.3098, 0.9431], ["Ga", 0.8275, 0.8328, 0.6696], ["O", 0.3434, 0.5016, 0.8123], ["Ga", 0.1778, 0.9983, 0.6673], ["Ga", 0.3578, 0.6708, 0.8315], ["O", 0.6431, 0.9708, 0.754], ["O", 0.6909, 0.8579, 0.8007], ["O", 0.9694, 0.1731, 0.7447], ["Ga", 0.4838, 0.9263, 0.7781], ["O", 0.4896, 0.2298, 0.906], ["N", 0.8895, 0.9, 0.7572], ["Ga", 0.6656, 0.0139, 0.9485], ["O", 0.2021, 0.6565, 0.8528], ["O", 0.49, 0.4873, 0.9638], ["Ga", 0.8285, 0.4974, 0.9414], ["O", 0.67, 0.8439, 0.9648], ["Ga", 0.3306, 0.1801, 0.7545], ["Ga", 0.0239, 0.5085, 0.8395], ["O", 0.8312, 0.4853, 0.6973], ["O", 0.8581, 0.1773, 0.8012], ["O", 0.0201, 0.3516, 0.6965], ["N", 0.0441, 0.7333, 0.9034], ["O", 0.3184, 0.3296, 0.922], ["O", 0.8563, 0.8486, 0.9126], ["N", 0.5284, 0.6517, 0.7481], ["Ga", 0.3637, 0.3493, 0.8297], ["O", 0.9918, 0.1842, 0.9138], ["O", 0.175, 0.5112, 0.9176], ["O", 0.0049, 0.8908, 0.6921]]}, "structure_after_r2scan": {"lattice_angstrom": [[9.228, 5.328, 0.0], [-9.228, 5.328, 0.0], [0.0, 0.0, 45.139]], "sites_fractional": [["Si", 0.0002, 0.5015, 0.6084], ["Si", 0.1694, 0.8343, 0.6068], ["Si", 0.0004, 0.0033, 0.6062], ["Si", 0.1644, 0.3324, 0.6059], ["Si", 0.3327, 0.6681, 0.6064], ["Si", 0.3302, 0.1645, 0.6085], ["Si", 0.5004, 0.4999, 0.6069], ["Si", 0.6706, 0.836, 0.6079], ["Si", 0.5007, 0.9998, 0.608], ["Si", 0.6663, 0.3389, 0.6089], ["Si", 0.8345, 0.668, 0.6074], ["Si", 0.8339, 0.168, 0.6075], ["C", 0.1667, 0.6673, 0.5932], ["C", 0.3355, 0.001, 0.5935], ["C", 0.1665, 0.1678, 0.5928], ["C", 0.3325, 0.5006, 0.5934], ["C", 0.5019, 0.8337, 0.5938], ["C", 0.4975, 0.3322, 0.5939], ["C", 0.6675, 0.6679, 0.5937], ["C", 0.8338, 0.0018, 0.5928], ["C", 0.6668, 0.1692, 0.595], ["C", 0.8346, 0.5022, 0.5937], ["C", 0.0015, 0.8356, 0.594], ["C", 0.999, 0.3342, 0.5935], ["Si", 0.1665, 0.6667, 0.5515], ["Si", 0.3342, 0.0005, 0.5517], ["Si", 0.1667, 0.1668, 0.5512], ["Si", 0.3331, 0.4999, 0.5513], ["Si", 0.5005, 0.8334, 0.5517], ["Si", 0.4994, 0.3326, 0.5519], ["Si", 0.6668, 0.6669, 0.5517], ["Si", 0.8333, 0.0003, 0.5513], ["Si", 0.6665, 0.1673, 0.5522], ["Si", 0.8335, 0.5003, 0.5519], ["Si", 0.0002, 0.8335, 0.5516], ["Si", 0.9993, 0.3332, 0.5515], ["C", 0.1667, 0.5, 0.5375], ["C", 0.3333, 0.8333, 0.5375], ["C", 0.1667, 1.0, 0.5375], ["C", 0.3333, 0.3333, 0.5375], ["C", 0.5, 0.6667, 0.5375], ["C", 0.5, 0.1667, 0.5375], ["C", 0.6667, 0.5, 0.5375], ["C", 0.8333, 0.8333, 0.5375], ["C", 0.6667, 1.0, 0.5375], ["C", 0.8333, 0.3333, 0.5375], ["C", 0.0, 0.6667, 0.5375], ["C", 0.0, 0.1667, 0.5375], ["Si", 0.1667, 0.5, 0.4955], ["Si", 0.3333, 0.8333, 0.4955], ["Si", 0.1667, 1.0, 0.4955], ["Si", 0.3333, 0.3333, 0.4955], ["Si", 0.5, 0.6667, 0.4955], ["Si", 0.5, 0.1667, 0.4955], ["Si", 0.6667, 0.5, 0.4955], ["Si", 0.8333, 0.8333, 0.4955], ["Si", 0.6667, 1.0, 0.4955], ["Si", 0.8333, 0.3333, 0.4955], ["Si", 0.0, 0.6667, 0.4955], ["Si", 0.0, 0.1667, 0.4955], ["C", 0.1667, 0.6667, 0.4816], ["C", 0.3333, 0.0, 0.4816], ["C", 0.1667, 0.1667, 0.4816], ["C", 0.3333, 0.5, 0.4816], ["C", 0.5, 0.8333, 0.4816], ["C", 0.5, 0.3333, 0.4816], ["C", 0.6667, 0.6667, 0.4816], ["C", 0.8333, 0.0, 0.4816], ["C", 0.6667, 0.1667, 0.4816], ["C", 0.8333, 0.5, 0.4816], ["C", 0.0, 0.8333, 0.4816], ["C", 0.0, 0.3333, 0.4816], ["Si", 0.1667, 0.6667, 0.4398], ["Si", 0.3333, 0.0, 0.4398], ["Si", 0.1667, 0.1667, 0.4398], ["Si", 0.3333, 0.5, 0.4398], ["Si", 0.5, 0.8333, 0.4398], ["Si", 0.5, 0.3333, 0.4398], ["Si", 0.6667, 0.6667, 0.4398], ["Si", 0.8333, 0.0, 0.4398], ["Si", 0.6667, 0.1667, 0.4398], ["Si", 0.8333, 0.5, 0.4398], ["Si", 0.0, 0.8333, 0.4398], ["Si", 0.0, 0.3333, 0.4398], ["C", 1.0, 0.5, 0.4259], ["C", 0.1667, 0.8333, 0.4259], ["C", 0.0, 0.0, 0.4259], ["C", 0.1667, 0.3333, 0.4259], ["C", 0.3333, 0.6667, 0.4259], ["C", 0.3333, 0.1667, 0.4259], ["C", 0.5, 0.5, 0.4259], ["C", 0.6667, 0.8333, 0.4259], ["C", 0.5, 1.0, 0.4259], ["C", 0.6667, 0.3333, 0.4259], ["C", 0.8333, 0.6667, 0.4259], ["C", 0.8333, 0.1667, 0.4259], ["Si", 1.0, 0.5, 0.384], ["Si", 0.1667, 0.8333, 0.384], ["Si", 0.0, 0.0, 0.384], ["Si", 0.1667, 0.3333, 0.384], ["Si", 0.3333, 0.6667, 0.384], ["Si", 0.3333, 0.1667, 0.384], ["Si", 0.5, 0.5, 0.384], ["Si", 0.6667, 0.8333, 0.384], ["Si", 0.5, 1.0, 0.384], ["Si", 0.6667, 0.3333, 0.384], ["Si", 0.8333, 0.6667, 0.384], ["Si", 0.8333, 0.1667, 0.384], ["C", 0.1667, 0.6667, 0.37], ["C", 0.3333, 0.0, 0.37], ["C", 0.1667, 0.1667, 0.37], ["C", 0.3333, 0.5, 0.37], ["C", 0.5, 0.8333, 0.37], ["C", 0.5, 0.3333, 0.37], ["C", 0.6667, 0.6667, 0.37], ["C", 0.8333, 0.0, 0.37], ["C", 0.6667, 0.1667, 0.37], ["C", 0.8333, 0.5, 0.37], ["C", 0.0, 0.8333, 0.37], ["C", 0.0, 0.3333, 0.37], ["H", 0.1667, 0.6667, 0.3463], ["H", 0.3333, 0.0, 0.3463], ["H", 0.1667, 0.1667, 0.3463], ["H", 0.3333, 0.5, 0.3463], ["H", 0.5, 0.8333, 0.3463], ["H", 0.5, 0.3333, 0.3463], ["H", 0.6667, 0.6667, 0.3463], ["H", 0.8333, 0.0, 0.3463], ["H", 0.6667, 0.1667, 0.3463], ["H", 0.8333, 0.5, 0.3463], ["H", 0.0, 0.8333, 0.3463], ["H", 0.0, 0.3333, 0.3463], ["Si", 0.0003, 0.5015, 0.9989], ["Si", 0.1656, 0.8304, 0.9979], ["Si", 0.0018, 0.9982, 0.9995], ["Si", 0.1665, 0.332, 0.0004], ["Si", 0.3331, 0.6636, 1.0], ["Si", 0.3305, 0.1637, 0.0011], ["Si", 0.4972, 0.4955, 0.0004], ["Si", 0.6667, 0.8327, 0.0014], ["Si", 0.4981, 0.9989, 1.0], ["Si", 0.6635, 0.3315, 0.9999], ["Si", 0.8315, 0.6645, 0.9972], ["Si", 0.8333, 0.1667, 0.0002], ["C", 0.1672, 0.6663, 0.0131], ["C", 0.3304, 0.9964, 0.0133], ["C", 0.1646, 0.1648, 0.0144], ["C", 0.3332, 0.4987, 0.0141], ["C", 0.4989, 0.8316, 0.0139], ["C", 0.4986, 0.3309, 0.0143], ["C", 0.6658, 0.6643, 0.0129], ["C", 0.835, 0.9994, 0.0138], ["C", 0.6655, 0.1666, 0.0138], ["C", 0.8321, 0.4988, 0.0126], ["C", 0.9988, 0.8299, 0.0124], ["C", 0.0, 0.3346, 0.013], ["Si", 0.1668, 0.6668, 0.0554], ["Si", 0.3324, 0.9987, 0.0555], ["Si", 0.1659, 0.1661, 0.0559], ["Si", 0.3334, 0.4998, 0.0559], ["Si", 0.4995, 0.8329, 0.0558], ["Si", 0.4998, 0.3328, 0.056], ["Si", 0.6669, 0.6662, 0.0554], ["Si", 0.8341, 0.0001, 0.0557], ["Si", 0.6663, 0.1669, 0.0557], ["Si", 0.8332, 0.4999, 0.0552], ["Si", 0.9997, 0.8324, 0.055], ["Si", 0.9998, 0.3338, 0.0554], ["C", 0.1667, 0.5, 0.0696], ["C", 0.3333, 0.8333, 0.0696], ["C", 0.1667, 1.0, 0.0696], ["C", 0.3333, 0.3333, 0.0696], ["C", 0.5, 0.6667, 0.0696], ["C", 0.5, 0.1667, 0.0696], ["C", 0.6667, 0.5, 0.0696], ["C", 0.8333, 0.8333, 0.0696], ["C", 0.6667, 1.0, 0.0696], ["C", 0.8333, 0.3333, 0.0696], ["C", 0.0, 0.6667, 0.0696], ["C", 0.0, 0.1667, 0.0696], ["Si", 0.1667, 0.5, 0.1116], ["Si", 0.3333, 0.8333, 0.1116], ["Si", 0.1667, 1.0, 0.1116], ["Si", 0.3333, 0.3333, 0.1116], ["Si", 0.5, 0.6667, 0.1116], ["Si", 0.5, 0.1667, 0.1116], ["Si", 0.6667, 0.5, 0.1116], ["Si", 0.8333, 0.8333, 0.1116], ["Si", 0.6667, 1.0, 0.1116], ["Si", 0.8333, 0.3333, 0.1116], ["Si", 0.0, 0.6667, 0.1116], ["Si", 0.0, 0.1667, 0.1116], ["C", 0.1667, 0.6667, 0.1255], ["C", 0.3333, 0.0, 0.1255], ["C", 0.1667, 0.1667, 0.1255], ["C", 0.3333, 0.5, 0.1255], ["C", 0.5, 0.8333, 0.1255], ["C", 0.5, 0.3333, 0.1255], ["C", 0.6667, 0.6667, 0.1255], ["C", 0.8333, 0.0, 0.1255], ["C", 0.6667, 0.1667, 0.1255], ["C", 0.8333, 0.5, 0.1255], ["C", 0.0, 0.8333, 0.1255], ["C", 0.0, 0.3333, 0.1255], ["Si", 0.1667, 0.6667, 0.1674], ["Si", 0.3333, 0.0, 0.1674], ["Si", 0.1667, 0.1667, 0.1674], ["Si", 0.3333, 0.5, 0.1674], ["Si", 0.5, 0.8333, 0.1674], ["Si", 0.5, 0.3333, 0.1674], ["Si", 0.6667, 0.6667, 0.1674], ["Si", 0.8333, 0.0, 0.1674], ["Si", 0.6667, 0.1667, 0.1674], ["Si", 0.8333, 0.5, 0.1674], ["Si", 0.0, 0.8333, 0.1674], ["Si", 0.0, 0.3333, 0.1674], ["C", 1.0, 0.5, 0.1812], ["C", 0.1667, 0.8333, 0.1812], ["C", 0.0, 0.0, 0.1812], ["C", 0.1667, 0.3333, 0.1812], ["C", 0.3333, 0.6667, 0.1812], ["C", 0.3333, 0.1667, 0.1812], ["C", 0.5, 0.5, 0.1812], ["C", 0.6667, 0.8333, 0.1812], ["C", 0.5, 1.0, 0.1812], ["C", 0.6667, 0.3333, 0.1812], ["C", 0.8333, 0.6667, 0.1812], ["C", 0.8333, 0.1667, 0.1812], ["Si", 1.0, 0.5, 0.2231], ["Si", 0.1667, 0.8333, 0.2231], ["Si", 0.0, 0.0, 0.2231], ["Si", 0.1667, 0.3333, 0.2231], ["Si", 0.3333, 0.6667, 0.2231], ["Si", 0.3333, 0.1667, 0.2231], ["Si", 0.5, 0.5, 0.2231], ["Si", 0.6667, 0.8333, 0.2231], ["Si", 0.5, 1.0, 0.2231], ["Si", 0.6667, 0.3333, 0.2231], ["Si", 0.8333, 0.6667, 0.2231], ["Si", 0.8333, 0.1667, 0.2231], ["C", 0.1667, 0.6667, 0.2371], ["C", 0.3333, 0.0, 0.2371], ["C", 0.1667, 0.1667, 0.2371], ["C", 0.3333, 0.5, 0.2371], ["C", 0.5, 0.8333, 0.2371], ["C", 0.5, 0.3333, 0.2371], ["C", 0.6667, 0.6667, 0.2371], ["C", 0.8333, 0.0, 0.2371], ["C", 0.6667, 0.1667, 0.2371], ["C", 0.8333, 0.5, 0.2371], ["C", 0.0, 0.8333, 0.2371], ["C", 0.0, 0.3333, 0.2371], ["H", 0.1667, 0.6667, 0.2608], ["H", 0.3333, 0.0, 0.2608], ["H", 0.1667, 0.1667, 0.2608], ["H", 0.3333, 0.5, 0.2608], ["H", 0.5, 0.8333, 0.2608], ["H", 0.5, 0.3333, 0.2608], ["H", 0.6667, 0.6667, 0.2608], ["H", 0.8333, 0.0, 0.2608], ["H", 0.6667, 0.1667, 0.2608], ["H", 0.8333, 0.5, 0.2608], ["H", 0.0, 0.8333, 0.2608], ["H", 0.0, 0.3333, 0.2608], ["O", 0.6824, 0.155, 0.699], ["O", 0.5058, 0.8419, 0.6898], ["O", 0.8403, 0.3583, 0.9144], ["Ga", 0.2143, 0.7923, 0.8791], ["O", 0.5479, 0.4016, 0.813], ["O", 0.2046, 0.5015, 0.7507], ["O", 0.1304, 0.1745, 0.6983], ["O", 0.3074, 0.1486, 0.6441], ["O", 0.667, 0.1665, 0.861], ["Ga", 0.0115, 0.3551, 0.901], ["N", 0.5192, 0.8162, 0.8539], ["O", 0.176, 0.3332, 0.9642], ["Ga", 0.8597, 0.0076, 0.8982], ["Ga", 0.8526, 0.194, 0.7177], ["Ga", 0.0416, 0.8661, 0.9314], ["O", 0.6904, 0.8536, 0.6445], ["O", 0.6919, 0.6616, 0.6907], ["N", 0.8258, 0.6605, 0.9579], ["Ga", 0.6772, 0.2957, 0.8908], ["Ga", 0.5797, 0.5551, 0.8829], ["O", 0.0061, 0.5021, 0.6438], ["Ga", 0.3599, 0.5032, 0.7696], ["O", 0.1645, 0.0497, 0.9118], ["O", 0.1732, 0.6825, 0.6959], ["O", 0.045, 0.5005, 0.7978], ["O", 0.3034, 0.3272, 0.7502], ["O", 0.7126, 0.4969, 0.9004], ["Ga", 0.3314, 0.8232, 0.669], ["Ga", 0.6691, 0.3067, 0.7183], ["Ga", 0.8313, 0.0221, 0.7734], ["O", 0.8183, 0.3134, 0.7449], ["O", 0.02, 0.0005, 0.9627], ["O", 0.3386, 0.8, 0.9091], ["O", 0.1648, 0.3341, 0.6433], ["Ga", 0.0086, 0.514, 0.6836], ["Ga", 0.7002, 0.7162, 0.9389], ["N", 0.5266, 0.6429, 0.914], ["Ga", 0.6643, 0.0094, 0.6693], ["O", 0.3052, 0.9646, 0.6923], ["O", 0.1747, 0.9987, 0.7427], ["Ga", 0.3145, 0.2052, 0.8883], ["O", 0.8899, 0.5517, 0.8476], ["O", 0.6549, 0.342, 0.9624], ["Ga", 0.7061, 0.7303, 0.7693], ["O", 0.6658, 0.3566, 0.6443], ["Ga", 0.2291, 0.0179, 0.8259], ["Ga", 0.7085, 0.5045, 0.6705], ["O", 0.324, 0.9598, 0.8554], ["Ga", 0.3327, 0.498, 0.6586], ["O", 0.3247, 0.6494, 0.9632], ["Ga", 0.5022, 0.794, 0.8972], ["O", 0.1806, 0.8381, 0.6433], ["O", 0.3465, 0.7407, 0.7954], ["Ga", 0.5105, 0.8038, 0.7281], ["Ga", 0.8501, 0.1783, 0.8429], ["O", 0.3347, 0.1613, 0.7975], ["Ga", 0.7458, 0.5332, 0.8205], ["O", 0.3583, 0.8318, 0.7445], ["Ga", 0.5106, 0.9943, 0.8463], ["Ga", 0.1856, 0.6709, 0.938], ["N", 0.9979, 0.3398, 0.8598], ["Ga", 0.8805, 0.3384, 0.7825], ["O", 0.0763, 0.8598, 0.8127], ["O", 0.5215, 0.2159, 0.7532], ["O", 0.3268, 0.1658, 0.9651], ["Ga", 0.8766, 0.6615, 0.8783], ["O", 0.8389, 0.1607, 0.6443], ["O", 0.2364, 0.1642, 0.8496], ["Ga", 0.704, 0.8242, 0.8406], ["Ga", 0.5304, 0.5354, 0.7123], ["O", 0.076, 0.7205, 0.7541], ["Ga", 0.9935, 0.8107, 0.7761], ["O", 0.8022, 0.6434, 0.7867], ["O", 0.8366, 0.0062, 0.8574], ["O", 0.3287, 0.6616, 0.6438], ["O", 0.8381, 0.0234, 0.6916], ["O", 0.5013, 0.9827, 0.6446], ["Ga", 0.1988, 0.8396, 0.7224], ["O", 0.4229, 0.3989, 0.8682], ["O", 0.0017, 0.0099, 0.6435], ["Ga", 0.0069, 0.0065, 0.7227], ["O", 0.5036, 0.9981, 0.964], ["Ga", 0.176, 0.3475, 0.7205], ["N", 0.7253, 0.6683, 0.8541], ["O", 0.8262, 0.1599, 0.9642], ["O", 0.8324, 0.6746, 0.6442], ["O", 0.6704, 0.9717, 0.9096], ["O", 0.1601, 0.8178, 0.9606], ["Ga", 0.5557, 0.2446, 0.794], ["Ga", 0.34, 0.5032, 0.9368], ["Ga", 0.1779, 0.6392, 0.7698], ["O", 0.5591, 0.3839, 0.7033], ["O", 0.5182, 0.0515, 0.8067], ["O", 0.4925, 0.5026, 0.6432], ["O", 0.7478, 0.3549, 0.8054], ["Ga", 0.1402, 0.1731, 0.9397], ["O", 0.3441, 0.4884, 0.6985], ["Ga", 0.0051, 0.1744, 0.6665], ["O", 0.0007, 0.5206, 0.9621], ["Ga", 0.4742, 0.3053, 0.9431], ["Ga", 0.8279, 0.8261, 0.6687], ["O", 0.3447, 0.4941, 0.8123], ["Ga", 0.1796, 0.9929, 0.6667], ["Ga", 0.3612, 0.6655, 0.831], ["O", 0.642, 0.9599, 0.7543], ["O", 0.6959, 0.8472, 0.8008], ["O", 0.966, 0.1621, 0.745], ["Ga", 0.481, 0.9195, 0.7774], ["O", 0.4914, 0.2218, 0.9064], ["N", 0.8877, 0.8892, 0.7562], ["Ga", 0.665, 0.0101, 0.9487], ["O", 0.2052, 0.6508, 0.8523], ["O", 0.4895, 0.4829, 0.9635], ["Ga", 0.829, 0.4928, 0.9414], ["O", 0.6692, 0.8406, 0.9644], ["Ga", 0.3278, 0.1692, 0.7543], ["Ga", 0.028, 0.5014, 0.839], ["O", 0.8312, 0.4769, 0.6969], ["O", 0.8577, 0.1665, 0.8016], ["O", 0.0201, 0.3442, 0.6965], ["N", 0.0455, 0.7289, 0.9026], ["O", 0.321, 0.3254, 0.921], ["O", 0.8566, 0.8452, 0.9128], ["N", 0.5294, 0.6426, 0.7476], ["Ga", 0.3686, 0.3429, 0.8293], ["O", 0.9969, 0.1801, 0.9138], ["O", 0.1777, 0.5075, 0.9172], ["O", 0.0048, 0.8837, 0.6914]]}, "definitions": "The barrier for holes is the channel's valence edge less the insulator's, and that for electrons is the insulator's conduction edge less the channel's. By our own rule, the glass's valence edge passes over one filled level for every 20 anions, which in oxides usually puts it 0.2 to 0.7 eV under the highest, and with nitrogen can put it further. Its conduction edge passes over up to as many empty levels that are spread over fewer than ten atoms.", "run_times": ["r²SCAN and HSE06 on the channel's crystal (8 atoms): 8 s on 16 vCPUs (Intel Xeon).", "melt, quench and vibrations of the glass with PET-MAD, 6 runs (124 atoms): 2,705 to 3,780 s each on 4 vCPUs (AMD EPYC).", "r²SCAN relaxation of the glass in the DFT code, 6 runs (124 atoms): 162 to 2,187 s each on 16 vCPUs (AMD EPYC, Intel Xeon).", "levels of the glass in the DFT code, once with HSE06 and twice with dielectric-dependent PBE0, 6 runs (124 atoms): 413 to 1,172 s each on 16 vCPUs (AMD EPYC, Intel Xeon).", "melt and quench of the insulator on the channel with PET-MAD, 10 runs (296 atoms): 1,343 to 1,649 s each on 16 vCPUs (AMD EPYC).", "r²SCAN relaxation of the stack in the DFT code, 10 runs (392 atoms): 170 to 544 s each on 16 vCPUs (Intel Xeon)."]}